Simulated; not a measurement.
{"formula": "AgNiP4O12", "space_group": "C2/c", "property": "magnetic ground state among collinear orders", "method": {"name": "r²SCAN+U (U = 2.4 eV on Ni)", "program": "dft", "known_error": "On oxides and halides with a U in our tests, it told rightly whether a magnet has a net moment or is an antiferromagnet in 158 of 184, missed measured ordered moments by 0.3 μB on average, and gave an order to 10 of 11 that really have none. Its competing phases and elements may have used any of our builds. Put on one zero, their energies agreed within 0.13 meV per atom in nine of ten, but about one magnetic run in fifty ended in another state."}, "notes": ["The moments are spins alone, and a site's is that within a sphere whose radius is about 0.4 of its atom's shortest bond.", "A label such as O1 counts that element's sites, in the structure's order."], "caution": "Some of these results are doubtful; see the notes after them.", "values": {"magnetic_order": "antiferromagnetic", "kind_of_order_is_decided_in_this_method": true, "net_moment_μB_per_formula_unit": 0.0, "site_moments_μB": {"Ag": [0.55, -0.55], "Ni": [1.74, -1.74], "O1": [0.07, -0.07], "O2": [0.09, -0.09]}, "list_of_orders": [{"order": "the ground state's order (spins opposed in none of the Ag–Ni pairs at 3.39 Å, all of the Ag–Ag pairs at 4.92 Å and all of the Ag–Ni pairs at 5.34 Å)", "energy_meV_per_magnetic_atom": -4.6}, {"order": "spins opposed in half of the Ag–Ni pairs at 3.39 Å, all of the Ag–Ag pairs at 4.92 Å and half of the Ag–Ni pairs at 5.34 Å", "energy_meV_per_magnetic_atom": -2.6}, {"order": "spins opposed in 1/4 of the Ag–Ni pairs at 3.39 Å, half of the Ag–Ag pairs at 4.92 Å and 3/4 of the Ag–Ni pairs at 5.34 Å", "energy_meV_per_magnetic_atom": -2.2}, {"order": "spins opposed in all of the Ag–Ni pairs at 3.39 Å, all of the Ag–Ag pairs at 4.92 Å and none of the Ag–Ni pairs at 5.34 Å", "energy_meV_per_magnetic_atom": -0.6}, {"order": "Ag opposed to Ni (spins opposed in all of the Ag–Ni pairs at 3.39 Å, none of the Ag–Ag pairs at 4.92 Å and all of the Ag–Ni pairs at 5.34 Å)", "energy_meV_per_magnetic_atom": -0.1}, {"order": "parallel spins", "energy_meV_per_magnetic_atom": 0}]}, "structure": {"cell": {"a": 12.395, "b": 8.358, "c": 9.7, "beta": 117.08}, "sites": [["Ag", "4e", 0, 0.5483, 0.25], ["Ni", "4c", 0.25, 0.25, 0], ["P", "8f", 0.0085, 0.2337, 0.4752], ["P", "8f", 0.1842, -0.0069, 0.7001], ["O", "8f", 0.0568, 0.3744, 0.4284], ["O", "8f", 0.0571, 0.2601, 0.9271], ["O", "8f", 0.0786, 0.1338, 0.1736], ["O", "8f", 0.1192, 0.1155, 0.559], ["O", "8f", 0.2214, 0.4084, 0.8276], ["O", "8f", 0.2195, 0.0707, 0.8503]], "relaxed_in": "r²SCAN+U (U = 2.4 eV on Ni)", "starting_structure": "a guess, made by putting other elements into another crystal's structure, and relaxing or resizing it with learned potentials"}, "ground_state": {"method": "r²SCAN+U", "program": "dft", "energy_above_hull_meV_per_atom": 3}, "notes_on_the_results": {"notes": ["By their coarse meshes of k-points, the list's energies can be several meV off.", "Spins are parallel out to 3.39 Å, and opposed in all of the Ag–Ag pairs at 4.92 Å and in all of the Ag–Ni pairs at 5.34 Å. The spins form alternating (1 0 −1) layers, 4.6 Å apart.", "This is the lowest state found from 11 collinear starts. The list's distances and energies, per Ag or Ni atom, are from rougher runs with fewer k-points, on the structure relaxed from parallel spins. With the full k-points, and relaxed only where that promised a gain, this state lies 4.6 meV per Ag or Ni atom below parallel spins. Relaxing this order promised next to no gain, so its structure is the one to which the parallel start relaxed. The list leaves out further states, from −1.4 up.", "The crystal has moments on Ag, which has no U, and in our tests on such compounds the gap in r²SCAN+U was typically a third of HSE06's."]}}